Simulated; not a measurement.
{"formula": "PdAuS2", "space_group": "R-3m", "property": "magnetic ground state among collinear orders", "method": {"name": "r²SCAN", "program": "dft", "known_error": "On metals with no moment on V to Ni or in an f shell in our tests, it told rightly whether a magnet has a net moment or is an antiferromagnet in 4 of 7, gave moments to 7 of 18 that have no magnetic order, and made weak magnets' moments several times too large. Its competing phases and elements may have used any of our builds. Put on one zero, their energies agreed within 0.13 meV per atom in nine of ten, but about one magnetic run in fifty ended in another state."}, "notes": ["The moments are spins alone, and a site's is that within a sphere whose radius is about 0.4 of its atom's shortest bond.", "The values with spin–orbit coupling rest on a further run, with no atom moved and the spins started along c. All the others leave it out."], "caution": "Some of these results are doubtful; see the notes after them.", "values": {"magnetic_order": "antiferromagnetic", "kind_of_order_is_decided_in_this_method": false, "net_moment_μB_per_formula_unit": 0.0, "site_moments_μB": {"Pd": [0.21, -0.21], "S": [0.05, -0.05]}, "with_spin_orbit": {"sizes_of_spin_moments_μB": {"Pd": 0.24}}, "without_it_on_the_same_k_points": {"sizes_of_spin_moments_μB": {"Pd": 0.24}}, "list_of_orders": [{"order": "the ground state's order (spins opposed in all of the Pd–Pd pairs at 7.36 Å)", "energy_meV_per_magnetic_atom": -2.6}, {"order": "no moments", "energy_meV_per_magnetic_atom": 0}]}, "structure": {"cell": {"a": 3.63, "c": 21.135}, "sites": [["Pd", "3a", 0, 0, 0], ["Au", "3b", 0, 0, 0.5], ["S", "6c", 0, 0, 0.392]], "relaxed_in": "r²SCAN", "starting_structure": "a calculated one from the Alexandria database"}, "ground_state": {"method": "r²SCAN", "program": "dft", "energy_above_hull_meV_per_atom": 93}, "notes_on_the_results": {"notes": ["By their coarse meshes of k-points, the list's energies can be several meV off.", "The magnetic order is undecided, since the lowest states are too close to rank with confidence. The values are for one of them. Spins are parallel out to 7.26 Å, and opposed in all of the Pd–Pd pairs at 7.35 Å and in all at 8.20 Å. The spins form alternating (001) layers, 7.0 Å apart. Only some starts reach its moments, and DFT often gives such a metal moments that the real one lacks, so this one's may not be real.", "This is the lowest state found from six collinear starts. The list's distances and energies, per Pd, are from rougher runs with fewer k-points, on the structure relaxed from parallel spins. With the two compared states relaxed and with the full k-points, this state lies 1.2 meV per Pd below the state without moments."]}}